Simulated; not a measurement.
{"formula": "LaCuW2O8", "space_group": "P-1", "property": "lattice thermal conductivity", "of": {"temperature_K": 300}, "method": {"name": "the phonons' Boltzmann equation with three-phonon, four-phonon and isotope scattering, and wave-like tunnelling between branches, on forces from r²SCAN", "program": "The DFT code, phono3py 4.13 and FourPhonon 1.3, with our own scripts for the force constants", "known_error": "In our test of r²SCAN near 300 K on 7 crystals with such strongly damped phonons, it was typically a factor of 1.4 from the measured value, and mostly too low."}, "notes": ["The conductivity is a mean over directions, for the perfect lattice as it is at 0 K, whether or not that survives to this temperature.", "The force constants were fitted to the forces in 142 randomly displaced supercells, with Born charges found by perturbation theory with r²SCAN.", "The strongest bonds set the cubic forces' share, which says little of a loosely held atom.", "The carriers' medians are weighted by the heat that each mode carries, and that of the free path needn't be the product of the other two. These medians follow whichever modes still carry the heat, so more scattering can raise them.", "Branches are counted from the lowest at each wavevector.", "The phonons' mesh has 245 wavevectors, and a listed mode's share of the heat is that of all its equivalent wavevectors together. The modes nearest Γ also stand for the longer waves that the mesh misses, so their shares, and those of the lowest frequencies, depend on the mesh. The four-phonon rates are sampled at random, so the lifetime and share of a mode that is scattered mostly that way can be far off.", "Tunnelling between branches is in the conductivity, and is left out of the shares of the heat and of the medians.", "An element's sites are numbered in the order in which the structure lists them.", "Wavevectors q are in the reciprocal axes of the conventional cell.", "The values leave out spin–orbit coupling.", "The remaining notes are on the crystal's structure and ground state.", "r²SCAN binds monovalent Cu in oxides too weakly against divalent Cu and the metal, by about 0.1 eV for each Cu atom in our test against measurement. So it makes Cu₂O unstable against CuO and Cu, though the real one is stable.", "r²SCAN puts Cu's and Ag's filled d levels too high, so such a compound's gap is typically 0.8 to 1.5 eV too narrow, and can close."], "caution": "Some of these results are doubtful; see the notes after them.", "values": {"conductivity_W_per_m_K": 1.8, "conductivity_by_axis_W_per_m_K": {"a": 1.9, "b": 1.8, "c": 1.5}, "principal_conductivities_W_per_m_K": [1.5, 1.8, 2.0], "isotopically_pure_conductivity_W_per_m_K": 1.8, "conductivity_in_100_nm_grains_W_per_m_K": 1.4, "conductivity_by_axis_within_one_100_nm_grain_W_per_m_K": {"a": 1.5, "b": 1.4, "c": 1.2}, "frequency_below_which_heat_is_carried_in_100_nm_grains_cm-1": {"50%": 42, "90%": 197}, "percent_of_heat_by_the_lowest_three_branches_in_100_nm_grains": 74, "lattice_thermal_diffusivity_mm2_per_s": 0.75, "isochoric_heat_capacity_MJ_per_m3_K": 2.33, "heat_carriers": {"median_free_path_nm": 28, "median_speed_km_per_s": 2.2, "median_lifetime_ps": 10, "percent_of_heat_capacity_that_carries_half_the_heat": 0.43}, "frequency_below_which_heat_is_carried_cm-1": {"50%": 38, "90%": 130}, "percent_of_heat_by_frequency_cm-1": {"0 to 50": 74, "50 to 100": 12, "100 to 150": 5, "150 to 200": 2, "200 to 250": 1, "250 to 300": 1, "300 to 350": 1, "over 350": 4}, "percent_of_heat_by_branch": {"1": 29, "2": 32, "3": 19, "4": 1, "5": 1, "6": 1, "7 to 72": 17}, "modes_that_carry_the_most_heat": [{"branch": 3, "at": "q = (0, 1/7, 0)", "equivalent_wavevectors": 2, "frequency_cm-1": 34, "speed_km_per_s": 4.4, "lifetime_ps": 21, "percent_of_heat": 4.7}, {"branch": 2, "at": "q = (0, 1/7, 0)", "equivalent_wavevectors": 2, "frequency_cm-1": 18, "speed_km_per_s": 2.6, "lifetime_ps": 43, "percent_of_heat": 3.4}, {"branch": 2, "at": "q = (1/7, 0, 0)", "equivalent_wavevectors": 2, "frequency_cm-1": 17, "speed_km_per_s": 2.3, "lifetime_ps": 52, "percent_of_heat": 3.2}, {"branch": 1, "at": "q = (0, 1/7, 0)", "equivalent_wavevectors": 2, "frequency_cm-1": 15, "speed_km_per_s": 2.1, "lifetime_ps": 63, "percent_of_heat": 3.1}, {"branch": 3, "at": "q = (1/7, 0, 0)", "equivalent_wavevectors": 2, "frequency_cm-1": 40, "speed_km_per_s": 4.9, "lifetime_ps": 10, "percent_of_heat": 3.0}, {"branch": 3, "at": "q = (1/7, 0, −1/5)", "equivalent_wavevectors": 2, "frequency_cm-1": 43, "speed_km_per_s": 4.2, "lifetime_ps": 11, "percent_of_heat": 2.7}, {"branch": 3, "at": "q = (1/7, −1/7, 0)", "equivalent_wavevectors": 2, "frequency_cm-1": 41, "speed_km_per_s": 4.1, "lifetime_ps": 12, "percent_of_heat": 2.4}, {"branch": 2, "at": "q = (1/7, 0, −1/5)", "equivalent_wavevectors": 2, "frequency_cm-1": 24, "speed_km_per_s": 2.4, "lifetime_ps": 24, "percent_of_heat": 2.0}], "heat_capacity_weighted_anharmonic_linewidth_percent_of_frequency": 4.0, "cubic_forces_at_classical_thermal_displacements_percent_of_harmonic": 15, "four_phonon_percent_of_heat_carrying_phonons_scattering": 15, "tunnelling_percent_of_conductivity": 18}, "structure": {"cell": {"a": 7.235, "b": 7.453, "c": 7.653, "alpha": 115.33, "beta": 115.44, "gamma": 90.98}, "sites": [["La", "2i", 0.1797, 0.2823, 0.4537], ["Cu", "2i", 0.2252, 0.6914, -0.0341], ["W", "2i", 0.2703, 0.2999, 0.0312], ["W", "2i", 0.3565, 0.9002, 0.7074], ["O", "2i", 0.052, 0.3092, 0.0883], ["O", "2i", 0.1495, 0.9962, 0.8041], ["O", "2i", 0.1802, 0.6476, 0.5567], ["O", "2i", 0.1987, 0.371, 0.8189], ["O", "2i", 0.2942, 0.9856, 0.5136], ["O", "2i", 0.3883, 0.1683, 0.2531], ["O", "2i", 0.4611, 0.5292, 0.2636], ["O", "2i", 0.4814, 0.8261, 0.0116]], "relaxed_in": "r²SCAN", "starting_structure": "a measured one from the Crystallography Open Database"}, "ground_state": {"method": "r²SCAN", "program": "dft", "energy_above_hull_meV_per_atom": 13, "magnetic_order": "none"}, "notes_on_the_results": {"notes": ["The direction of the lowest principal value lies 23° from c.", "The conductivity would be 18% higher without four-phonon scattering, and unchanged in the relaxation-time approximation.", "Our own correction for the longest sound waves, which phono3py's mesh samples poorly, gives 16% of the conductivity.", "The grains' walls are taken to scatter every phonon. The conductivity in grains includes 0.32 W/(m K) of tunnelling, which was calculated again with the walls' scattering added to the modes' widths. The values by axis within one grain include tunnelling.", "Tunnelling isn't calculated again for the mean values without four-phonon scattering and with one isotope of each element, but is held at 0.32 W/(m K).", "By the fitted force constants, the lowest optical mode at Γ is 58 cm⁻¹, with 44% of its kinetic energy on Cu, 38% on W (29% on W1) and 12% on La; and the lowest mode of the waves that double the cell, at q = (1/2, 0, 1/2), is 36 cm⁻¹, with 49% of its kinetic energy on W (27% on W2 and 22% on W1), 19% on La, 17% on Cu and 15% on O. Under 40 cm⁻¹ the fit can be off by tens of cm⁻¹, and can hide a weak instability. A mode can be low because its atoms are heavy, so these shares needn't show which atom is held most loosely.", "At 300 K its phonons are strongly damped. Heat then also shifts their frequencies, which is left out, and can change the value by a third or more.", "A separate calculation of its harmonic spectrum, by frozen waves, found no imaginary mode at its own wavevectors."]}, "run_times": {"this_property": ["Drawing of randomly displaced supercells: 6 s on 4 vCPUs (AMD EPYC).", "r²SCAN single point, 109 runs: from 31 s (72 atoms, 6 k-points) to 8.2 min (96 atoms, 12 k-points) on 4 vCPUs, summing to 3.7 h.", "r²SCAN single point, 30 runs: from 8 s (72 atoms, 6 k-points) to 2.1 min (96 atoms, 2×2×2 k-mesh) on 16 vCPUs, summing to 17 min.", "r²SCAN single point, 7 runs: from 4 s (72 atoms, 18 k-points) to 4 s (120 atoms, 6 k-points) on one H100 GPU, summing to 28 s.", "r²SCAN DFPT permittivity and Born charges with their ground state (24 atoms, 48 k-points, further k-points of its own for the field's response): 7 s on one H100 GPU.", "phono3py and FourPhonon, phonon Boltzmann transport with three-phonon scattering and randomly sampled four-phonon processes, after a fit of force constants to given forces (24 atoms, 245 three-phonon q-points): 19 min on 16 vCPUs (Intel Xeon).", "Together these used 24 vCPU-hours and 34 s of an H100."]}}